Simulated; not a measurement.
{"formula": "Ba2TiS4", "space_group": "Pnma", "property": "point defect", "of": {"defect": "S vacancy", "site": ["S", "8d", 0.1672, 0.5096, 0.6503]}, "method": {"name": "DD-RSH-CAM supercell at one k-point, with the atoms held where r²SCAN+rVV10 left them after a search in PBEsol, and corrected for its size", "program": "VASP 6.6.1, with our DFT code for the band gap and the permittivities, and pydefect 0.10.1 for the correction", "known_error": "Seven anion vacancies' levels were 0.2 eV from measured ones on average."}, "notes": ["Charges from +2 to 0 were calculated, in a supercell of 56 atoms whose images lie 11.4 Å apart. There, at one mean-value k-point, away from Γ, VASP relaxed seven defect structures with PBEsol, and then, with r²SCAN+rVV10, the best at each charge that the defect held. A relaxation stops, often at its first step in the second functional, once it is predicted to gain under 4 meV more in the first or 8 meV in the second, and that gain is counted. One that runs out of steps may have up to 50 meV left. The size correction (after Kumagai and Oba) uses a static permittivity of 12 to 20 by axis. Of two sites it is on the one that is lowest at a charge of +2, by 0.07 eV in PBEsol. Its other charges were started only there, and on another site its levels may differ.", "VASP then ran DD-RSH-CAM on three of the defect's structures and on the perfect cell, with the atoms held. Those are the states that were stable in r²SCAN or might become so, and the hybrid hasn't tested any other charge. The valence-band top is the perfect cell's highest level, moved by r²SCAN's step from its k-point to the true top, and the gap of 3.6 eV is DD-RSH-CAM's by our DFT code. DD-RSH-CAM's share of exact exchange falls from 100% at short range to 19% at long range, which is the inverse of the crystal's electronic permittivity, and is half way between at 0.4 Å. Where a band edge is made of d levels whose shell isn't full, DD-RSH-CAM's gap can be far too wide: by 1 to 3 eV in the monoxides from MnO to NiO (Liu et al., 2020, J. Phys.: Condens. Matter 32, 015502). In our tests it is 0.7 eV too wide in TiO₂, whose shell is empty, and in LiCoO₂, whose cobalt has no moment, it is 6.5 eV where HSE06 gives 4.2.", "The remaining notes are on the crystal's structure and ground state.", "The gap in r²SCAN+rVV10 is typically 20 to 30% too narrow, by our tests."], "caution": "Some of these results are doubtful; see the notes after them.", "structure": {"cell": {"a": 9.083, "b": 6.815, "c": 12.329}, "sites": [["Ba", "4c", 0.0246, 0.25, 0.1734], ["Ba", "4c", 0.367, 0.25, 0.9168], ["Ti", "4c", 0.2721, 0.25, 0.5737], ["S", "4c", 0.0187, 0.25, 0.9067], ["S", "4c", 0.1927, 0.25, 0.4009], ["S", "8d", 0.1672, 0.5096, 0.6503]], "relaxed_in": "r²SCAN+rVV10", "starting_structure": "a measured one from the Crystallography Open Database"}, "values": {"host_band_gap_eV": 3.58, "stable_charges": [2, 1, 0], "further_charges_may_be_stable": true, "transition_levels": [{"charges": "+2/+1", "above_valence_band_eV": 0.65, "below_conduction_band_eV": 2.93}, {"charges": "+1/0", "above_valence_band_eV": 3.2, "below_conduction_band_eV": 0.38}]}, "ground_state": {"method": "r²SCAN+rVV10", "program": "our DFT code", "energy_above_hull_meV_per_atom": 0, "magnetic_order": "none"}, "notes_on_the_results": {"notes": ["From another starting structure this defect rearranged the whole cell, so a lower form exists, its energies are upper limits, and its levels may be wrong.", "As the Fermi level rises through the gap, the defect's charge goes from +2 to +1, then 0. (+2/+1) lies 0.65 eV above the valence-band top and 2.93 eV below the conduction-band bottom. (+1/0) lies 3.20 eV above the valence-band top and 0.38 eV below the conduction-band bottom. No negative state was found to be stable in the gap.", "Counting from the valence-band top, the study from r²SCAN+rVV10's energies, in HSE06's gap of 3.0 eV, has (+2/+1) at 0.73 eV; (+1/0) at 2.54 eV. That puts (+2/+1) 2.22 eV and (+1/0) 0.42 eV below HSE06's conduction-band bottom.", "At a charge of +2, its nearest Ti (at first 2.22 Å away) moves about 0.15 Å inwards. At a charge of +1, with one unpaired electron and 86% of the atoms' spin on one Ti, its nearest Ti (at first 2.22 Å away) moves about 0.1 Å outwards. At a charge of 0, its nearest Ti (at first 2.22 Å away) moves about 0.05 Å outwards.", "At a charge of +2, DD-RSH-CAM leaves a force of 0.7 eV/Å, net of any in the perfect cell, on an atom, so that state might gain up to some tenths of an eV by relaxing.", "It didn't settle on every site, so a lower one may have been missed. No run was made at a negative charge, since the search stops where PBEsol shows no level of the defect's own for more electrons, so such a state isn't ruled out.", "The remaining notes are on the crystal's structure and ground state.", "Learned potentials relaxed some other structures of this formula and put them higher, and DFT didn't calculate them, so one may still be lower."]}, "run_times": {"this_property": ["Our DFT code, r²SCAN DFPT permittivity and Born charges with their ground state (28 atoms, 24 k-points, further k-points of its own for the field's response): 65 s on 16 vCPUs (AMD EPYC).", "Our DFT code, RPA@r²SCAN dielectric matrix at one q-point with its ground state (28 atoms, 2 k-points, 3,183 empty bands, 100 eV screening cutoff): 4.8 min on 16 vCPUs (AMD EPYC).", "Our DFT code, DD-RSH-CAM single point (28 atoms, 18 k-points): 3.8 min on 32 vCPUs (AMD EPYC).", "Our DFT code, DD-RSH-CAM's screened stand-in single point with band energies (28 atoms, 18 k-points, bands at 1 k-point): 4.7 min on 32 vCPUs (AMD EPYC).", "Our DFT code, r²SCAN single point (28 atoms, 18 k-points): 20 s on 4 vCPUs (AMD EPYC).", "Our DFT code, r²SCAN single point (28 atoms, 48 k-points): 13 s on 16 vCPUs (AMD EPYC).", "Our DFT code, r²SCAN single point with band energies, 2 runs (28 atoms, 18 k-points): 13 s (bands at 19 k-points) and 23 s (bands at 44 k-points) on 16 vCPUs (AMD EPYC).", "Our DFT code, HSE06 single point with band energies (28 atoms, 18 k-points, bands at 1 k-point): 3.7 min on 32 vCPUs (AMD EPYC).", "Our DFT code, r²SCAN single point with band energies (28 atoms, 32 k-points, bands at 4 k-points): 14 s on 16 vCPUs (AMD EPYC).", "Our DFT code, r²SCAN DFPT Γ-point phonons, permittivity and Born charges with their ground state (28 atoms, 24 k-points, further k-points of its own for the field's response): 1.8 min on 16 vCPUs (AMD EPYC).", "pydefect, finite-size charge corrections, 10 runs: 2 to 3 s each on 4 vCPUs, summing to 24 s.", "Its runs, timed or not, include those on the perfect crystal, and the semilocal search for the defect's structures."]}}